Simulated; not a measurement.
{"formula": "Sc3Rh4Ga2", "space_group": "P-3m1", "property": "plasma frequency and Fermi velocity", "method": {"name": "r²SCAN", "program": "The DFT code and BoltzTraP2 26.3.1", "known_error": "In our tests on 28 metals, its plasma frequencies missed the measured ones by 13% in the median and were mostly too high, most of all in the magnets Fe and FeSn, at 1.7 and 2.6 times the measured."}, "notes": ["BoltzTraP2 interpolated the bands from 415 irreducible k-points. The sums over the Fermi surface are at 300 K, without spin–orbit coupling. The plasma frequency is Drude's, unscreened. All electrons are taken to have one mean free path λ, which isn't calculated. Correlations that make electrons heavier are left out."], "structure": {"cell": {"a": 4.4, "c": 8.373}, "sites": [["Sc", "1a", 0, 0, 0], ["Sc", "2d", "1/3", "2/3", 0.4153], ["Rh", "2c", 0, 0, 0.3217], ["Rh", "2d", "1/3", "2/3", 0.1045], ["Ga", "2d", "1/3", "2/3", 0.7856]], "relaxed_in": "r²SCAN", "starting_structure": "a calculated one from the Alexandria database"}, "values": {"plasma_frequency_eV": 3.01, "rms_fermi_velocity_1e5_m_per_s": 3.34, "resistivity_times_mean_free_path_1e-16_ohm_m2": 20.8, "lowest_plasma_frequency_eV": 2.39, "highest_plasma_frequency_eV": 3.28, "resistivity_times_mean_free_path_along_best_axis_1e-16_ohm_m2": 18.2, "resistivity_times_mean_free_path_along_worst_axis_1e-16_ohm_m2": 29.0}, "ground_state": {"method": "r²SCAN", "program": "dft", "energy_above_hull_meV_per_atom": 86, "magnetic_order": "none"}, "notes_on_the_results": {"notes": ["The plasma frequency is 3.28 eV in the ab plane and 2.39 along c, with a root mean square of 3.01. On their own k-mesh, these sums have 0.49 states per eV and atom at the Fermi level.", "The resistivity times λ is 18.2 × 10⁻¹⁶ Ω m² in the ab plane and 29.0 along c, with a harmonic mean of 20.8."]}, "run_times": {"this_property": ["r²SCAN single point with band energies (9 atoms, 375 k-points, bands at 69 k-points): 15 s on 4 vCPUs (AMD EPYC).", "r²SCAN single point with band energies, 4 runs (9 atoms, 375 k-points): from 9 s (bands at 192 k-points) to 13 s (bands at 415 k-points) on 16 vCPUs, summing to 43 s.", "BoltzTraP2, band interpolation and Boltzmann transport, 3 runs (9 atoms, 4 bands): from 3 s (69 irreducible k-points) to 4 s (415 irreducible k-points) on 4 vCPUs (AMD EPYC), summing to 11 s.", "Together these used 13 vCPU-minutes."]}}